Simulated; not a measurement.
{"formula": "B2CS", "space_group": "I-42d", "property": "point defect", "of": {"defect": "S vacancy"}, "method": {"name": "HSE06 supercell at one k-point, with the atoms held where r²SCAN left them after a search in PBEsol, and corrected for its size", "program": "VASP 6.6.1, with our DFT code for the band gap and the permittivities, and pydefect 0.10.1 for the correction", "known_error": "Seven anion vacancies' levels were 0.5 eV from measured ones on average."}, "notes": ["Charges from +2 to 0 were calculated, in a supercell of 96 atoms whose images lie 9.7 Å apart. There, at one mean-value k-point, away from Γ, VASP relaxed six defect structures with PBEsol, and then, with r²SCAN, the best at each charge that the defect held. A relaxation stops, often at its first step in the second functional, once it is predicted to gain under 4 meV more in the first or 8 meV in the second, and that gain is counted. One that runs out of steps may have up to 50 meV left. The size correction (after Kumagai and Oba) uses a static permittivity of 8.2 to 9.3 by axis.", "The remaining notes are on the crystal's structure and ground state.", "The gap in r²SCAN is typically 20 to 30% too narrow, by our tests."], "caution": "Some of these results are doubtful; see the notes after them.", "values": {"host_band_gap_eV": 2.22, "stable_charges": [2, 1, 0], "further_charges_may_be_stable": true, "transition_levels": [{"charges": "+2/+1", "above_valence_band_eV": 0.39, "below_conduction_band_eV": 1.83}, {"charges": "+1/0", "above_valence_band_eV": 0.88, "below_conduction_band_eV": 1.34}]}, "structure": {"cell": {"a": 4.149, "c": 8.201}, "sites": [["B", "8d", 0.1853, 0.25, 0.125], ["C", "4a", 0, 0, 0], ["S", "4b", 0, 0, 0.5]], "relaxed_in": "r²SCAN", "starting_structure": "a calculated one from the Alexandria database"}, "ground_state": {"method": "r²SCAN", "program": "our DFT code", "energy_above_hull_meV_per_atom": 75, "magnetic_order": "none"}, "notes_on_the_results": {"notes": ["VASP then ran HSE06 on three of the defect's structures and on the perfect cell, with the atoms held. Those are the states that were stable in r²SCAN or might become so, and the hybrid hasn't tested any other charge. The valence-band top is the perfect cell's highest level, moved by r²SCAN's step from its k-point to the true top, and the gap of 2.2 eV is HSE06's by our DFT code.", "As the Fermi level rises through the gap, the defect's charge goes from +2 to +1, then 0. (+2/+1) lies 0.39 eV above the valence-band top and 1.83 eV below the conduction-band bottom. (+1/0) lies 0.88 eV above the valence-band top and 1.34 eV below the conduction-band bottom. No negative state was found to be stable in the gap.", "Counting from the valence-band top, the study from r²SCAN's energies, in the same gap, has (+2/+1) at 0.37 eV; (+1/0) at 0.88 eV.", "At a charge of +2, its 4 nearest B (at first 1.96 Å away) move about 0.25 Å outwards. At a charge of +1, with one unpaired electron and 59% of the atoms' spin on four B, its 4 nearest B (at first 1.96 Å away) move about 0.15 Å outwards. At a charge of 0, its 4 nearest B (at first 1.96 Å away) move about 0.1 Å outwards.", "No run was made at a negative charge, since the search stops where PBEsol shows no level of the defect's own for more electrons, so such a state isn't ruled out."]}, "run_times": {"this_property": ["Our DFT code, r²SCAN single point (8 atoms, 128 k-points): 4 s on 4 vCPUs (Intel Xeon).", "Our DFT code, HSE06 single point with band energies (8 atoms, 147 k-points, bands at 1 k-point): 2.6 min on 16 vCPUs (Intel Xeon).", "Our DFT code, r²SCAN single point with band energies (8 atoms, 245 k-points, bands at 4 k-points): 5 s on 4 vCPUs (Intel Xeon).", "Our DFT code, r²SCAN DFPT Γ-point phonons, permittivity and Born charges with their ground state (8 atoms, 200 k-points, 11×11×11 k-mesh for the density and further k-points of its own for the field's response): 18 s on 16 vCPUs (AMD EPYC).", "pydefect, finite-size charge corrections, 7 runs: 2 to 5 s each on 4 vCPUs (AMD EPYC), summing to 19 s.", "Its runs, timed or not, include those on the perfect crystal, and the semilocal search for the defect's structures."]}}